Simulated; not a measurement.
{"series": "Bi adatoms on faces of Co", "what_changes": "the face", "about": "These values are gathered from the members' own records, and the series may have further members that aren't given here. A pair of members is compared in the methods that have both. The methods disagree on it if two put it in opposite orders, each by more than any stated margin, and it's otherwise too close to tell if one is within that margin. Signs are counted likewise. A percentage is null where the mean size is within the margin. Agreement between methods doesn't show that they're right.", "quantities": [{"quantity": "barrier for hopping, in the easiest direction, in eV", "methods_and_checks": ["Plane-wave PAW in the DFT code. Sites and paths were searched on a learned potential that was corrected to each member's first method, and were converged in every semilocal one, while any hybrid's values are single points. A barrier for hopping is the highest saddle on the lowest route that was found from the adatom's lowest site to a copy of it, less that site's energy. On flat faces, mostly of metals, r²SCAN+rVV10's barriers have a median error of 26% against 87 measurements, which misses our mark of 20%."], "members": [{"member": "Co(0001)", "note": "Its own record lists a doubt.", "RPBE": 0.026, "r²SCAN+rVV10": 0.057}, {"member": "Co(10-10)", "note": "Its own record lists a doubt.", "RPBE": 0.16}, {"member": "fcc Co(100)", "RPBE": 0.45, "r²SCAN+rVV10": 0.499}, {"member": "fcc Co(111)", "RPBE": 0.052, "r²SCAN+rVV10": 0.107}], "agreement": {"margin": 0.02, "r²SCAN+rVV10 against RPBE": {"on_each_member's_sign": {"agree": 3, "disagree": 0}, "on_each_pair's_order": {"agree": 3, "disagree": 0}, "mean_difference": 0.045, "mean_absolute_difference_as_percent_of_the_mean_size": 25.6, "mean_absolute_difference_in_changes_between_members_as_percent_of_their_mean_size": 5.7}}}, {"quantity": "adsorption energy, in eV", "methods_and_checks": ["Plane-wave PAW in the DFT code. Sites and paths were searched on a learned potential that was corrected to each member's first method, and were converged in every semilocal one, while any hybrid's values are single points. An adsorption energy is from the clean slab and the free atom, and is negative where the atom binds. Against 26 measured adsorption energies of metal atoms, nearly all on metals, r²SCAN+rVV10's median error is 26% (0.53 eV; always guessing the measured median gives 15%), and it binds too strongly in 21. That misses our mark of 10%."], "members": [{"member": "Co(0001)", "note": "Its own record lists a doubt.", "RPBE": -2.969, "r²SCAN+rVV10": -3.625}, {"member": "Co(10-10)", "note": "Its own record lists a doubt.", "RPBE": -3.453, "r²SCAN+rVV10": -3.999}, {"member": "fcc Co(100)", "RPBE": -3.273, "r²SCAN+rVV10": -3.67}, {"member": "fcc Co(111)", "RPBE": -2.999, "r²SCAN+rVV10": -3.793}], "agreement": {"margin": 0.02, "r²SCAN+rVV10 against RPBE": {"on_each_member's_sign": {"agree": 4, "disagree": 0}, "on_each_pair's_order": {"agree": 5, "disagree": 1}, "mean_difference": -0.598, "mean_absolute_difference_as_percent_of_the_mean_size": 18.9, "mean_absolute_difference_in_changes_between_members_as_percent_of_their_mean_size": 75.4}}}]}